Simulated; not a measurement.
{"formula": "Zr6CoIn2", "space_group": "P-62m", "property": "a calculation that gave no result", "of": {"calculation": "magnetocrystalline anisotropy", "settings": {"functional": "r2SCAN", "self-consistent": false}}, "method": {"name": "magnetocrystalline anisotropy, for the crystal as relaxed in r²SCAN", "program": "dft"}, "notes": ["The remaining notes are on the crystal's structure and ground state.", "r²SCAN puts the magnetic metals Cr, Fe and Co too low in energy beside many of their compounds, so one that has been made can seem unstable, most of all where that element is among its competing phases."], "caution": "The crystal's structure or ground state is in some doubt; see the notes after the results.", "structure": {"cell": {"a": 8.125, "c": 3.394}, "sites": [["Zr", "3f", 0.3897, 0, 0], ["Zr", "3g", 0.7608, 0, 0.5], ["Co", "1a", 0, 0, 0], ["In", "2d", "1/3", "2/3", 0.5]], "relaxed_in": "r²SCAN", "starting_structure": "a calculated one from the Materials Cloud three-dimensional crystals database, as copied in the data set Massive Atomic Diversity"}, "ground_state": {"method": "r²SCAN", "program": "dft", "energy_above_hull_meV_per_atom": 23, "magnetic_order": "ferromagnetic"}, "notes_on_the_results": {"notes": ["The anisotropy is not settled, since the spins' response to spin–orbit coupling could not be solved.", "The remaining notes are on the crystal's structure and ground state.", "DFT often gives a metal weak moments that the real one lacks, so this one's may not be real."]}, "run_times": {"this_calculation": ["r²SCAN single point with force-theorem magnetic anisotropy, stopped by an error (9 atoms, 275 k-points, spin-polarised): 65 s on 16 vCPUs (Intel Xeon)."]}}